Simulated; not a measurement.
{"formula": "Ag3TeS3I", "space_group": "R3m", "property": "orbital make-up of the electronic states", "method": {"name": "r²SCAN+rVV10, with Löwdin's projections of the states", "program": "our DFT code", "known_error": "In our tests on 61 crystals, our DFT code and VASP agreed within 0.05 eV on a centre and 1 point on a share nine times in ten, but another choice of orbitals often changes a share by 10 to 60% of itself, and typically moves a centre by 0.1 eV, or by 0.3 for an early metal's d and 0.7 for a metal's p."}, "notes": ["Our DFT code projects the states on free atoms' orbitals, made orthogonal by Löwdin's method, and our own script averages over energy, so counts and shares are approximate.", "A shell's centre is the mean energy of the middle 80% of its filled states, over all its element's atoms, and its marks are the means around their 10% and 90% points. Its count includes its share of the bonds, so a formally empty shell has one too.", "The shares of the highest filled and the lowest empty state are means over any states that are degenerate with them. Those within 0.3 eV can differ, since a flatter band nearby can outweigh that state.", "These states are calculated without spin–orbit coupling, which would split I 5p and Te 5p.", "The remaining notes are on the crystal's structure and ground state.", "r²SCAN+rVV10 puts Cu's and Ag's filled d levels too high, so such a compound's gap is typically 0.6 to 1.1 eV too narrow, and can close."], "caution": "Some of these results are doubtful; see the notes after them.", "values": {"filled_shells": {"Ag 4d": {"electrons_per_atom": 9.8, "centre_eV": -3.21, "lower_mark_eV": -4.5, "upper_mark_eV": -1.5}, "Te 5s": {"electrons_per_atom": 1.8, "centre_eV": -12.1, "lower_mark_eV": -15.1, "upper_mark_eV": -6.1}, "Te 5p": {"electrons_per_atom": 3.2, "centre_eV": null, "lower_mark_eV": null, "upper_mark_eV": -1.7}, "S 3p": {"electrons_per_atom": 4.7, "centre_eV": -3.06, "lower_mark_eV": -5.6, "upper_mark_eV": -0.5}, "I 5p": {"electrons_per_atom": 5.5, "centre_eV": -1.78, "lower_mark_eV": -4.1, "upper_mark_eV": -0.2}}, "shares_within_0.3_eV_of_the_valence_band_top_percent": {"S 3p": 39, "I 5p": 31, "Ag 4d": 26, "Te 5p": 2, "the rest": 2}, "shares_within_0.3_eV_of_the_conduction_band_bottom_percent": {"Te 5p": 14, "S 3p": 8, "Ag 4d": 6, "I 5p": 3, "the rest": 69}, "shares_of_the_highest_filled_state_percent": {"S 3p": 43, "I 5p": 29, "Ag 4d": 26, "Te 5p": 1, "the rest": 2}, "shares_of_the_lowest_empty_state_percent": {"Te 5p": 13, "Ag 4d": 6, "I 5p": 4, "S 3p": 1, "the rest": 77}}, "structure": {"cell": {"a": 7.988, "c": 11.318}, "sites": [["Ag", "9b", 0.1247, 0.8753, 0], ["Te", "3a", 0, 0, 0.6659], ["S", "9b", 0.149, 0.851, 0.7735], ["I", "3a", 0, 0, 0.3265]], "relaxed_in": "r²SCAN+rVV10", "starting_structure": "a calculated one, made by putting other elements into a structure from the Materials Project or the Crystallography Open Database and relaxing it with the learned potential PET-OMat"}, "ground_state": {"method": "r²SCAN+rVV10", "program": "our DFT code", "energy_above_hull_meV_per_atom": 21, "magnetic_order": "none"}, "notes_on_the_results": {"notes": ["Part of Te 5p lies far down, among the s bands, which pull its lower mark down to −11.1 eV, and can pull its centre too, which comes out at −4.84 eV, so neither is given as a value.", "Energies are from the valence-band top, and states are counted down to −12 eV, or −17 for Te 5s, Te 5p, S 3p and I 5p. A shell may have gaps between its marks, so its centre is a mean and needn't be a level. Weight in a distant band can pull a mark far out, and the centre too.", "The rest of the states lies in shells that aren't named, such as most elements' outer s, or in no orbital, as between the atoms. At the conduction-band bottom it is so large that the named shells are a poor description. Most metals' empty p shells aren't projected on, so their neighbours' counts and shares take in part of that weight."]}, "run_times": {"this_property": ["Our DFT code, r²SCAN+rVV10 single point with density of states (8 atoms, 5×5×5 k-mesh, 10×10×10 k-mesh for the density of states): 29 s on 16 vCPUs (Intel Xeon)."]}}